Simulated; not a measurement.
{"formula": "Sr3V2O6", "space_group": "P-1", "property": "refractive index and optical absorption", "method": {"name": "r²SCAN+U by independent particles, moved to HSE06's gap, without excitons, local fields, phonons or spin–orbit coupling", "program": "dft", "known_error": "We have no test on magnets, and in our tests on 54 other crystals with direct gaps over 1.2 eV, it missed the refractive index measured below the gap by 3% on average."}, "notes": ["HSE06 can hold up moments and open a false gap in a compound that is really a metal, as many with one d electron or a mixed valence are.", "The onsets share the error of HSE06's gap. In our tests on seven magnetic oxides of Ti or V, HSE06's gap was 0.9 to 2.2 eV wider than the measured one.", "The remaining notes are on the crystal's structure and ground state.", "In our tests on oxides, the gap in r²SCAN with a U missed measured ones by 0.5 eV on average, and was about as often too wide as too narrow.", "r²SCAN+U can choose the wrong magnetic order, or give one to a crystal that really has none.", "With a U, an order of the d orbitals can distort a crystal far more than it really does."], "caution": "Some of these results are doubtful; see the notes after them.", "structure": {"cell": {"a": 6.612, "b": 6.648, "c": 6.663, "alpha": 93.15, "beta": 93.22, "gamma": 93.22}, "sites": [["Sr", "2i", 0.117, 0.7449, 0.3833], ["Sr", "2i", 0.2485, 0.6149, 0.8854], ["Sr", "2i", 0.3819, 0.1181, 0.7536], ["V", "1a", 0, 0, 0], ["V", "1h", 0.5, 0.5, 0.5], ["V", "2i", 0.2519, 0.2447, 0.2533], ["O", "2i", 0.0227, 0.8972, 0.7106], ["O", "2i", 0.0973, 0.2864, 0.9686], ["O", "2i", 0.2128, 0.4044, 0.5339], ["O", "2i", 0.2886, 0.9688, 0.0971], ["O", "2i", 0.4005, 0.528, 0.2132], ["O", "2i", 0.4769, 0.7904, 0.6019]], "relaxed_in": "r²SCAN+U (U = 1 eV on V)", "starting_structure": "a guess, made by putting other elements into another crystal's structure, and relaxing or resizing it with learned potentials"}, "values": {"refractive_index_at_long_wavelengths": 2.04, "electronic_permittivity": 4.17, "refractive_index_at_589_nm": 2.13, "refractive_index_at_589_nm_by_polarisation": {"at 37° from b": 2.0, "at 37° from a": 2.01, "at 54° from a": 2.36}, "birefringence_at_long_wavelengths": 0.239, "birefringence_at_589_nm": 0.36, "abbe_number": null, "onset_of_direct_absorption_at_1_per_μm_eV": 2.62, "onset_above_band_gap_eV": 0.14, "onset_of_direct_absorption_at_10_per_μm_eV": 2.74, "direct_absorption_at_589_nm_per_μm": 0, "efficiency_of_an_ideal_solar_cell_0.5_μm_thick_by_direct_absorption_percent": 9.0}, "ground_state": {"method": "r²SCAN+U", "program": "dft", "energy_above_hull_meV_per_atom": 0, "magnetic_order": "antiferromagnetic"}, "notes_on_the_results": {"notes": ["Every transition is moved up by 1.38 eV, which makes the least direct gap 2.50 eV, as in HSE06. The band gap in HSE06 is 2.48 eV, and without phonons nothing is absorbed between the two.", "The transition across r²SCAN+U's least direct gap is forbidden or nearly so: its Kane energy 2|p|²/m is under 0.01 eV. No transition at that point up to 3.0 eV higher has a mean Kane energy of 1 eV.", "Some polarisation reaches 1 per μm at 2.59 eV, and at 3.36 eV all of them do, a spread of 0.77 eV. The first polarisation lies at 47° from b and the last at 42° from b, 81° apart. In between, the strongest absorption falls back to 0.85 per μm, at 3.22 eV.", "Up to 10 eV, the mean ε₂, smoothed, has 6 peaks, of which the lowest in energy and the most prominent are 1.2 at 2.8 eV, 1.7 at 3.5 eV, 2.0 at 5.7 eV and 5.6 at 8.2 eV.", "The mean index rises by 0.1516 from 656 to 486 nm, for an Abbe number of 7.5, which doesn't count, since the crystal absorbs at or near those wavelengths.", "Sunlight (AM1.5G) offers 6.5 mA/cm² above the band gap of 2.48 eV, of which a film 500 nm thick on a mirror, with no reflection at its front, absorbs 4.5. With only the radiative loss of a perfect absorber with that gap, a film's efficiency would be 9.0%. That is as uncertain as the absorption near the edge.", "The shift exceeds the gap that it corrects, so the strength of the absorption near the edge is uncertain. Where that absorption is strong, the index is uncertain too, even at long wavelengths. In a magnet one shift for all transitions is crude, and those within an ion's own shell, which colour many such crystals, are missing.", "The remaining notes are on the crystal's structure and ground state.", "The crystal's structure is within 0.1 Å of space group C2/c.", "The crystal's relaxation began in space group R-3c with 22 atoms in the primitive cell, and didn't keep that symmetry.", "The lowest calculated mixture of competing phases rests on the fitted energy of V, with which that metal's compounds are usually off by 0.1 eV for each of its atoms, and seldom by over 0.3. Alloys and other metal-rich compounds of V are left out in r²SCAN+U, and one of them might lower the mixture."]}, "run_times": {"this_property": ["HSE06 single point with band energies (44 atoms, 18 k-points, bands at 3 k-points, spin-polarised): 3.4 min on 32 vCPUs (AMD EPYC).", "r²SCAN+U single point with independent-particle optics, 2 runs (44 atoms, 64 k-points, spin-polarised): 4.9 min (1 k-point for the optics, 156 empty bands) and 2.1 h (227 empty bands) on 16 vCPUs (AMD EPYC).", "Together these used 36 vCPU-hours."]}}